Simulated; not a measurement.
{"formula": "Sc6Au5Sn", "space_group": "Immm", "property": "orbital make-up of the electronic states", "method": {"name": "r²SCAN, with Löwdin's projections of the states", "program": "our DFT code", "known_error": "In our tests on 61 crystals, our DFT code and VASP agreed within 0.05 eV on a centre and 1 point on a share nine times in ten, but another choice of orbitals often changes a share by 10 to 60% of itself, and typically moves a centre by 0.1 eV, or by 0.3 for an early metal's d and 0.7 for a metal's p."}, "notes": ["Our DFT code projects the states on free atoms' orbitals, made orthogonal by Löwdin's method, and our own script averages over energy, so counts and shares are approximate.", "A shell's centre is the mean energy of the middle 80% of its filled states, over all its element's atoms, and its marks are the means around their 10% and 90% points. Its count includes its share of the bonds, so a formally empty shell has one too.", "Energies are from the Fermi level, and states are counted down to −12 eV, or −17 for Sc 3d, Sn 5s and Sn 5p. A shell may have gaps between its marks, so its centre is a mean and needn't be a level. Weight in a distant band can pull a mark far out, and the centre too.", "Densities of states are of both spins, and are converged to about 5%, except beside narrow peaks and in dips. Those at the Fermi level are averaged over about 0.1 eV, so beside a steep edge they take in its tail.", "The rest of the states lies in shells that aren't named, such as most elements' outer s, or in no orbital, as between the atoms. Most metals' empty p shells aren't projected on, so their neighbours' counts and shares take in part of that weight.", "The d shell of Sc is wide enough to take in part of the neighbours' states, so its weight in the filled states and at the Fermi level can be too high.", "These states are calculated without spin–orbit coupling, which would split Au 5d and Sn 5p."], "structure": {"cell": {"a": 4.811, "b": 6.874, "c": 14.452}, "sites": [["Sc", "4g", 0, 0.2382, 0], ["Sc", "8l", 0, 0.2562, 0.3288], ["Au", "2b", 0, 0.5, 0.5], ["Au", "4i", 0, 0, 0.1655], ["Au", "4j", 0.5, 0, 0.3391], ["Sn", "2c", 0.5, 0.5, 0]], "relaxed_in": "r²SCAN", "starting_structure": "a calculated one from the Alexandria database"}, "values": {"filled_shells": {"Sc 3d": {"electrons_per_atom": 1.9, "centre_eV": -2.42, "lower_mark_eV": -5.8, "upper_mark_eV": -0.3}, "Au 5d": {"electrons_per_atom": 9.6, "centre_eV": -5.22, "lower_mark_eV": -5.9, "upper_mark_eV": -4.2}, "Sn 5s": {"electrons_per_atom": 1.5, "centre_eV": -8.03, "lower_mark_eV": -9.2, "upper_mark_eV": -3.7}, "Sn 5p": {"electrons_per_atom": 3.4, "centre_eV": -2.95, "lower_mark_eV": -6.0, "upper_mark_eV": -0.9}}, "states_at_the_fermi_level_per_eV_per_atom": 0.64, "mean_states_per_eV_per_atom_in_ranges_from_the_fermi_level": {"−1.5 to 0 eV": 0.52, "−0.3 to 0 eV": 0.55, "0 to 0.3 eV": 0.85, "0 to 1.5 eV": 1.2}, "shares_at_the_fermi_level_percent": {"Sc 3d": 69, "Au 5d": 6, "Sn 5p": 3, "the rest": 21}, "states_at_the_fermi_level_per_eV_per_atom_of_its_element": {"Sc 3d": 0.89, "Au 5d": 0.095, "Sn 5s": 0.026, "Sn 5p": 0.25}}, "ground_state": {"method": "r²SCAN", "program": "our DFT code", "energy_above_hull_meV_per_atom": 33, "magnetic_order": "none"}, "notes_on_the_results": {"notes": ["Within 1.5 eV of the Fermi level the density of states, per eV and atom and averaged over about 0.1 eV, is highest (1.49) at +1.00 eV. Within 1.5 eV of the Fermi level it is lowest (0.36) at the lower end of that range."]}, "run_times": {"this_property": ["Our DFT code, r²SCAN single point with density of states (12 atoms, 8×8×8 k-mesh, 15×15×15 k-mesh for the density of states): 63 s on 16 vCPUs (AMD EPYC)."]}}